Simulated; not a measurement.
{"formula": "Sc8RhCu2", "space_group": "C2/m", "property": "plasma frequency and Fermi velocity", "method": {"name": "r²SCAN", "program": "The DFT code and BoltzTraP2 26.3.1", "known_error": "In our tests on 28 metals, its plasma frequencies missed the measured ones by 13% in the median and were mostly too high, most of all in the magnets Fe and FeSn, at 1.7 and 2.6 times the measured."}, "notes": ["BoltzTraP2 interpolated the bands from 1058 irreducible k-points. The sums over the Fermi surface are at 300 K, without spin–orbit coupling. The plasma frequency is Drude's, unscreened. All electrons are taken to have one mean free path λ, which isn't calculated. Correlations that make electrons heavier are left out.", "These are the figures of the magnetic order that is given, and can change much with that order."], "caution": "The crystal's structure or ground state is in some doubt; see the notes after the results.", "structure": {"cell": {"a": 15.849, "b": 4.752, "c": 6.254, "beta": 108.93}, "sites": [["Sc", "4i", 0.094, 0, 0.4477], ["Sc", "4i", 0.1689, 0, 0.9756], ["Sc", "4i", 0.3052, 0, 0.6909], ["Sc", "4i", 0.4696, 0, 0.2122], ["Rh", "2a", 0, 0, 0], ["Cu", "4i", 0.3184, 0, 0.293]], "relaxed_in": "r²SCAN", "starting_structure": "a calculated one from the Alexandria database"}, "values": {"plasma_frequency_eV": 1.32, "rms_fermi_velocity_1e5_m_per_s": 1.76, "resistivity_times_mean_free_path_1e-16_ohm_m2": 53.7, "lowest_plasma_frequency_eV": 1.15, "highest_plasma_frequency_eV": 1.4, "resistivity_times_mean_free_path_along_best_axis_1e-16_ohm_m2": 44.1, "resistivity_times_mean_free_path_along_worst_axis_1e-16_ohm_m2": 67.6}, "ground_state": {"method": "r²SCAN", "program": "dft", "energy_above_hull_meV_per_atom": 4, "magnetic_order": "antiferromagnetic", "kind_of_order_is_decided_in_this_method": false}, "notes_on_the_results": {"notes": ["The plasma frequency is 1.40 eV at 2° from c, 1.39 along b and 1.15 at 2° from the normal to the bc plane, with a root mean square of 1.32. On their own k-mesh, these sums have 0.44 states per eV and atom at the Fermi level.", "The resistivity times λ is 44.1 × 10⁻¹⁶ Ω m² along b, 54.3 at 17° from c and 67.6 at 17° from the normal to the bc plane, with a harmonic mean of 53.7.", "The remaining notes are on the crystal's structure and ground state.", "The magnetic order is undecided, since the lowest states are too close to rank with confidence. Only some starts reach its moments, and DFT often gives such a metal moments that the real one lacks, so this one's may not be real."]}, "run_times": {"this_property": ["r²SCAN single point with band energies, 10 runs (22 atoms, 225 k-points, spin-polarised): from 94 s (bands at 56 k-points) to 3.9 min (bands at 353 k-points) on 16 vCPUs (AMD EPYC), summing to 28 min.", "BoltzTraP2, band interpolation and Boltzmann transport, 4 runs (22 atoms, 26 bands): from 4 s (56 irreducible k-points) to 9 s (1,058 irreducible k-points) on 4 vCPUs (AMD EPYC), summing to 22 s.", "Together these used 7.6 vCPU-hours."]}}